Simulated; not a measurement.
{"step": "AlH(CH3)Cl* → AlHCl* + CH3*", "face": "η₂-CuAl(001)", "about": "Part of a network of reactions for the thermal atomic layer deposition of CuAl on itself. The slab was cut from the crystal at rev-vdW-DF2's lattice (a = 12.064, b = 4.085, c = 6.914 Å), and is 11.3 Å thick, with its lowest 70% of atoms held and Al and Cu outermost. That cell is monoclinic, with β = 124.9°. In rev-vdW-DF2 it had the lowest surface energy of 43 endings of 6 low-index faces that aren't polar, each in its smallest cell, at chemical potentials midway between those of the film's equilibria with its two neighbouring solids. In rev-vdW-DF2's tests of this slab with Cl, CO and an adatom, a finer k-mesh than the energies' moved an energy of adsorption by up to 0.02 eV (1.6%), a wider cell (where the site was the same) by 0.01 eV (1.1%), and more held layers by 0.05 eV (3.6%), where the percentages are of those energies' mean size. The film is taken to be this form of the crystal, though it may grow in another, or be amorphous.", "method": "Plane-wave PAW DFT in our DFT code. rev-vdW-DF2 made the structures and vibrations, from starts that learned potentials proposed, and r²SCAN+rVV10, optB88-vdW and RPBE are single points on those structures. optB88-vdW is close kin to rev-vdW-DF2, so their agreement shows little, and RPBE has no dispersion, so it binds large fragments too weakly. A star marks what is adsorbed. Each fragment is alone in its cell on a clean face, where a film that grows is crowded and rough. Energies are electronic, with no zero-point energy unless they say so. The slab is Al60Cu55, with its lowest 80 atoms held, in a cell of 1.23 nm² by 30 Å, with a dipole correction. Its k-mesh is 2×2 shifted for structures and 3×3 shifted for energies, which are extrapolated from a Gaussian smearing of 0.2 eV. Each energy had a search for lower electronic states. rev-vdW-DF2's also tested for a magnet, and the other methods have spin only where it found one. Wavenumbers are with the slab held still, so by the reduced mass the stretch of a bond to one of its atoms is too low, by up to about half where that atom is much the lighter. Reactants and products are each at their lowest found, and apart, from runs that aren't among those timed here. Free molecules and solids were relaxed in rev-vdW-DF2 too, in cells and meshes of their own, and each method has one cutoff for them and the slab. Atoms count as bonded within 1.22 times the sum of their covalent radii plus 0.1 Å, and hollows of different stacking aren't told apart.", "search": "The learned potential PET-MAD began 18 scans and 40 guesses with the bonds half made, and refined the lowest, which it also tried at 24 other places. Another learned potential climbed from 32 copies of the lowest tops. DFT tried 4 of the lowest paths, and a lower one may exist. Moves between sites and conformers are taken to be faster than the step. One calculator jumped between all these structures, which is the likely cause of any warning on its trajectory's energy.", "known_errors": ["Against 15 barriers of small molecules on Ru, Rh, Ir and NiAl, derived from measurements (three are those of functionals that match molecular beams, one of them RPBE), the mean absolute error was 0.41 eV (46% of the mean size) in rev-vdW-DF2, 0.50 (55%) in r²SCAN+rVV10, 0.35 (39%) in optB88-vdW and 0.16 (18%) in RPBE. On average rev-vdW-DF2 put the 7 from the gas 0.56 eV (77%) too low, the 5 splittings on the surface 0.29 eV (31%) too low and the 3 recombinations 0.28 eV (22%) too high. In rev-vdW-DF2, 29 differences between them of over 0.2 eV (0.87 on average) were 58% off, and 86% had the right sign. So rev-vdW-DF2 missed our pass mark (0.2 eV and 25%, with differences under 50% off and 85% right in sign). RPBE met it. Trends between faces are barely tested. No measured case had a halogen, a precursor or a large ligand, or was on Mo or a silicide.", "In all 26 whole reactions that were checked against tabulated enthalpies (of metal halides, carbonyls and RuO₄), all four methods put the way from the gaseous precursor to the film too far uphill, by a mean 1.6 to 1.9 eV a molecule (47% to 57% of the mean size). Their spread doesn't show this error, and how it's shared among the steps is unknown.", "A random 162 steps were searched again on PET-MAD alone, about three times as hard and from another seed. In rev-vdW-DF2 its top was over 0.1 eV lower (about 14% of a typical barrier) in 24, and that much higher in 11. Only 10 of the lower ones were converged saddles that lead to the products, and those were at most 0.5 eV lower.", "As a test of the program alone, VASP made r²SCAN+rVV10 single points on the same structures for 1099 steps of smaller fragments without spin. Its barriers differed from our DFT code's by a mean 0.004 eV (0.6% of their mean size), and by at most 0.03."], "outcome": "The top is a saddle that was converged on DFT's forces, with a negative curvature along its mode. DFT relaxations from its two sides gave the structures before and after it. Those could stop at 0.05 eV/Å, so either may be a shelf and no true minimum.", "top_above_the_reactants_eV": {"rev-vdW-DF2": 0.74, "r²SCAN+rVV10": 0.93, "optB88-vdW": 0.69, "RPBE": 0.73, "range": "0.24 eV, 31% of their mean size (0.24 eV without RPBE)"}, "top_above_the_free_molecule_eV": {"rev-vdW-DF2": -1.32, "r²SCAN+rVV10": -1.35, "optB88-vdW": -1.41, "RPBE": -0.65, "range": "0.76 eV, 64% of their mean size (0.09 eV without RPBE)", "signs": "agree"}, "reaction_energy_eV": {"rev-vdW-DF2": 0.17, "r²SCAN+rVV10": 0.34, "optB88-vdW": 0.12, "RPBE": 0.07, "range": "0.27 eV, 154% of their mean size (0.22 eV without RPBE)", "signs": "agree"}, "rates": {"about": "By transition-state theory, at kT/h over the highest in free energy of the top and the two sides, with no tunnelling, diffusion or count of equivalent paths. Where two fragments meet, a constant is per site, and is to be multiplied by both coverages. The adsorbate's atoms vibrate harmonically on a rigid slab, with imaginary modes and those under 50 cm⁻¹ raised to that, which understates the entropy of what is loosely bound.", "°C": [200, 300, 400], "forward": {"rev-vdW-DF2_zero_point_change_to_the_top_eV": -0.02, "rev-vdW-DF2_prefactor_over_the_top_at_300_°C_per_s": "4.3e+12", "log10_rate_constant_per_s": {"rev-vdW-DF2": [5.0, 6.3, 7.3], "r²SCAN+rVV10": [3.0, 4.7, 5.9], "optB88-vdW": [5.6, 6.8, 7.7], "RPBE": [5.1, 6.5, 7.4], "range": [2.6, 2.1, 1.8], "range_without_RPBE": [2.6, 2.1, 1.8]}}, "backward": {"rev-vdW-DF2_zero_point_change_to_the_top_eV": 0.0, "rev-vdW-DF2_prefactor_over_the_top_at_300_°C_per_s": "1.5e+12", "log10_rate_constant_per_s": {"rev-vdW-DF2": [6.1, 7.2, 7.9], "r²SCAN+rVV10": [5.9, 7.0, 7.8], "optB88-vdW": [6.1, 7.2, 7.9], "RPBE": [5.1, 6.4, 7.2], "range": [1.0, 0.8, 0.7], "range_without_RPBE": [0.2, 0.2, 0.1]}}, "from_the_gas": {"about": "Of an ideal gas that is trapped at every collision, and then either leaves or takes this step, on 15 sites a nm².", "collisions_per_site_and_s_at_10_Pa": [9100.0, 8300.0, 7600.0], "log10_chance_per_collision": {"rev-vdW-DF2": [0.0, 0.0, 0.0], "r²SCAN+rVV10": [0.0, 0.0, 0.0], "optB88-vdW": [0.0, 0.0, 0.0], "RPBE": [0.0, -0.2, -0.6], "range": [0.0, 0.2, 0.6], "range_without_RPBE": [0.0, 0.0, 0.0]}}}, "in_rev-vdW-DF2": {"apart": {"AlH(CH3)Cl*": "Al to 2 Al and 1 Cu; Cl to 1 Al; H to 1 Al", "AlHCl*": "Al to 3 Al and 1 Cu; H to 1 Al", "CH3*": "C to 1 Al"}, "along_the_path": {"before": {"eV_against_the_top_on_the_structures_mesh": -0.32, "parting_Al1–C2_Å": 2.13, "bonded": "Al to 3 Al and 2 Cu; C to 1 Al; H to 1 Al"}, "top": {"eV_against_the_top_on_the_structures_mesh": 0.0, "parting_Al1–C2_Å": 3.28, "bonded": "Al to 2 Al; C to 1 Al; H to 1 Al"}, "after": {"eV_against_the_top_on_the_structures_mesh": -0.4, "parting_Al1–C2_Å": 4.36, "bonded": "Al to 3 Al and 2 Cu; C to 1 Al; H to 1 Al"}}, "at_the_top": {"bonds_to_the_slab_Å": {"Al1–Al(s)": [2.49, 3.03], "C2–Al(s)": [2.0], "H7–Al(s)": [1.75]}, "own_bonds_Å": {"C2–H3": 1.1, "C2–H4": 1.1, "C2–H5": 1.1, "Al1–Cl6": 2.13, "Al1–H7": 1.71}, "bader_charge_e": -1.36, "bader_charges_e": {"Al1": 0.99, "C2": -0.72, "H3": 0.01, "H4": -0.01, "H5": -0.01, "Cl6": -0.8, "H7": -0.82}, "work_function_eV": {"clean": 4.09, "with_it": 4.71}, "largest_move_of_a_slab_atom_Å": 0.38, "wavenumbers_cm-1": "36i 57 58 99 115 124 156 227 454 506 516 600 627 1059 1155 1389 1398 1498 2917 2989 3013", "structure_Å": "Al1 0.00 0.00 2.03; C2 -2.94 1.42 2.24; H3 -2.92 0.62 2.99; H4 -3.91 1.94 2.35; H5 -2.15 2.15 2.48; Cl6 -0.28 -0.13 4.13; H7 0.08 1.68 1.68; Al(s) 0.36 2.26 0.05; Al(s) 0.62 -1.48 0.12; Al(s) -2.94 0.75 0.35"}}, "notes": ["No barrier was sought between the gas and its adsorbed state."], "run_times": ["a search for a fragment's poses with the learned potential PET-MAD (122 atoms): 728 s on 16 vCPUs (Intel Xeon).", "a search for a step's saddles with the learned potential PET-MAD (122 atoms): 1,919 s on 16 vCPUs (Intel Xeon).", "rev-vdW-DF2 search for a saddle and its ends in our DFT code, with the learned potential PET-MAD choosing the steps, 2 runs (122 atoms): 961 to 1,164 s each on 16 vCPUs (AMD EPYC, Intel Xeon).", "rev-vdW-DF2 relaxation of a slab in our DFT code (115 atoms): 109 s on 16 vCPUs (Intel Xeon).", "rev-vdW-DF2 single point on a slab in our DFT code, with a search for lower electronic states, 3 runs (115 to 122 atoms): 36 to 521 s each on 16 vCPUs (AMD EPYC).", "r²SCAN+rVV10 single point on a slab in our DFT code, with a search for lower electronic states, 2 runs (115 to 122 atoms): 228 to 266 s each on 16 vCPUs (AMD EPYC).", "optB88-vdW single point on a slab in our DFT code, with a search for lower electronic states, 2 runs (115 to 122 atoms): 135 to 145 s each on 16 vCPUs (Intel Xeon).", "RPBE single point on a slab in our DFT code, with a search for lower electronic states, 2 runs (115 to 122 atoms): 85 to 114 s each on 16 vCPUs (AMD EPYC, Intel Xeon).", "searches for saddles and their ends with a learned potential, and not DFT (122 atoms): 30 s on one shared H100.", "rev-vdW-DF2 force constants of an adsorbate by finite differences in our DFT code, 2 runs (122 atoms): 554 to 620 s each on 16 vCPUs (AMD EPYC, Intel Xeon)."]}